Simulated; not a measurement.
{"formula": "InSnAsSe", "space_group": "P3m1", "property": "electronic permittivity and Born charges", "method": {"name": "HSE06 perturbation theory, with the ions held, on the structure from r²SCAN+rVV10", "program": "dft", "known_error": "In our tests of HSE06 on 19 crystals without moments, the electronic permittivity was typically 2% from the measured one, and at worst 35% too low."}, "notes": ["The structure's stability wasn't tested in HSE06.", "The values leave out spin–orbit coupling."], "caution": "Some of these results are doubtful; see the notes after them.", "values": {"electronic_permittivity": null, "refractive_index": null, "principal_refractive_indices": null, "birefringence": null, "reflectance_below_the_gap": null, "electronic_polarisability_Å3_per_formula_unit": null, "electronic_permittivity_tensor": null, "born_charges_e": null}, "structure": {"cell": {"a": 4.059, "c": 8.163}, "sites": [["In", "1a", 0, 0, 0], ["Sn", "1a", 0, 0, 0.3441], ["As", "1b", "1/3", "2/3", 0.4923], ["Se", "1c", "2/3", "1/3", 0.8485]], "relaxed_in": "r²SCAN+rVV10", "starting_structure": "a calculated one from the Alexandria database"}, "ground_state": {"method": "r²SCAN+rVV10", "program": "dft", "energy_above_hull_meV_per_atom": 67, "magnetic_order": "none"}, "notes_on_the_results": {"notes": ["The field's first k-mesh was too coarse, so HSE06's response is from a finer one.", "The numbers that follow are only as calculated, and are too unsure to count as results. The response to a field didn't converge with the k-points of our usual mesh, nor with those of a finer one.", "Electronic permittivity ε∞, with the ions held: 10.15 in the plane of a and b and 10.14 along c, with a mean of 10.14. Well below the gap and above the vibrations, the mean gives a refractive index of 3.185, and the birefringence is 0.002, with the lower index for a field along c.", "Born charges in e, as means over directions: In +2.21 (principal values +1.47, +2.59 and +2.59), Sn +1.56 (principal values +0.76, +1.96 and +1.96), As −1.52 (principal values −1.91, −1.91 and −0.76), Se −2.25 (principal values −2.64, −2.64 and −1.48).", "Where the gap without exact exchange is narrow or closed, as it is here, HSE06's electronic permittivity can be far off.", "The remaining notes are on the crystal's structure and ground state.", "In r²SCAN+rVV10, a gap as narrow as this crystal's is often half the real one, or less."]}, "run_times": {"this_property": ["HSE06 single point (4 atoms, 81 k-points): 19 s on 16 vCPUs (Intel Xeon).", "HSE06 DFPT permittivity and Born charges with their ground state (4 atoms, 81 k-points): 4.7 min on 16 vCPUs (Intel Xeon).", "HSE06 DFPT permittivity and Born charges with their ground state (4 atoms, 375 k-points): 23 min on 32 vCPUs (Intel Xeon).", "Together these used 14 vCPU-hours."]}}